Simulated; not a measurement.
{"formula": "NaRa4Bi3O12", "space_group": "Im-3m", "property": "relaxed structure and formation energy", "method": {"name": "r²SCAN", "program": "dft", "known_error": "On oxides and halides in our tests, it missed measured formation enthalpies by 0.07 eV per atom and volumes by 1% on average."}, "notes": ["A learned potential took the relaxation's first steps, and DFT finished it. No distortion of lower symmetry was looked for, except any that an order of spins or orbitals brings, so the crystal may be unstable against one.", "The values with spin–orbit coupling rest on a further run, with no atom moved. All the others leave it out. In our tests on four compounds of Pb, formation energies lay 0.12 eV per atom below measured enthalpies on average without the coupling, and 0.03 below with it.", "The hull is built from a list of measured and predicted phases of these elements, in the same method. Most of those were relaxed by a learned potential and then loosely by DFT, which in a few left the potential's cell as it was.", "Without spin–orbit coupling, which lowers free atoms of Tl, Pb, Bi and Po, the cohesive energy is too high.", "A label such as O1 counts that element's sites, in the structure's order.", "The formation energy is relative to bcc Na, bcc Ra, rhombohedral Bi and O₂ molecules.", "Our list of phases has no other structure of this formula, so none was compared.", "Nearly all the compounds of Ra from which the hull is built are copies of like elements' compounds, so a missing competing phase is likelier than usual.", "Radium has no stable isotope, so this crystal is radioactive."], "caution": "Some of these results are doubtful; see the notes after them.", "values": {"formation_energy_eV_per_atom": -1.945, "energy_above_hull_meV_per_atom": 0, "cohesive_energy_eV_per_atom": 4.34, "band_gap_eV": 0.98, "density_g_per_cm3": 8.91, "volume_Å3_per_atom": 16.26, "magnetic_order": "none", "formation_energy_with_spin_orbit_eV_per_atom": -1.874, "band_gap_with_spin_orbit_eV": 1.01, "dimensions_of_bonding": 3, "is_polar": false, "nearest_neighbours_Å": {"Bi–O": 2.01, "Na–O": 2.33, "Ra–O": 3.06}, "neighbours": {"Na": "6 O at 2.33 Å [NaO₆ octahedron]", "Ra": "12 O (6 at 3.06 and 6 at 3.07 Å) [RaO₁₂ cuboctahedron]", "Bi": "6 O (2 at 2.01 and 4 at 2.17 Å) [BiO₆ octahedron]", "O1": "2 Bi at 2.17 Å (180° apart) and 4 Ra at 3.06 Å", "O2": "1 Bi at 2.01 Å, 1 Na at 2.33 Å and 4 Ra at 3.07 Å"}, "shortest_distances_of_other_pairs_Å": {"Na–Ra": 3.75, "Ra–Bi": 3.75}, "lowest_mixture_of_other_formulas": [{"formula": "RaBiO3", "space_group": "C2/m", "share_of_atoms": 0.667, "formation_energy_eV_per_atom": -1.941, "structure_is_by_analogy": true}, {"formula": "RaO2", "space_group": "I4/mmm", "share_of_atoms": 0.2, "formation_energy_eV_per_atom": -1.966, "structure_is_by_analogy": true}, {"formula": "Na3BiO4", "space_group": "P2/c", "share_of_atoms": 0.133, "formation_energy_eV_per_atom": -1.527, "structure_is_from": "the Materials Project"}], "energy_above_that_mixture_meV_per_atom": -54}, "structure": {"cell": {"a": 8.665}, "sites": [["Na", "2a", 0, 0, 0], ["Ra", "8c", 0.25, 0.25, 0.25], ["Bi", "6b", 0, 0.5, 0.5], ["O", "12d", 0.25, 0, 0.5], ["O", "12e", 0.2684, 0, 0]], "relaxed_in": "r²SCAN", "before_relaxation": {"source": "a guess, made by putting other elements into another crystal's structure, with its cell estimated from like compounds, by learned potentials and a fit to DFT's volumes", "space_group": "Im-3m", "cell": {"a": 8.715}, "sites": [["Na", "2a", 0, 0, 0], ["Ra", "8c", 0.25, 0.25, 0.25], ["Bi", "6b", 0, 0.5, 0.5], ["O", "12d", 0.25, 0, 0.5], ["O", "12e", 0.2664, 0, 0]]}}, "notes_on_the_results": {"notes": ["Through its 6 O, Na shares faces with 8 Ra, and corners with 6 Bi. Through its 12 O, Ra shares faces with 2 Na, 6 Ra and 6 Bi, and corners with 12 Ra. Through its 6 O, Bi shares faces with 8 Ra, and corners with 2 Na and 4 Bi (Bi–O–Bi 180°).", "The relaxed crystal is itself among the listed phases, one built by analogy with a form of NaBa₄Bi₃O₁₂.", "No moments survive from a start with parallel spins.", "Whether the band gap is direct is left open, since the calculated cell is nearly 4 copies of a smaller one, whose bands it folds together.", "At its size, the gap in r²SCAN is typically 20 to 40% too narrow, by our tests, and can be under half the real one."]}, "run_times": {"relaxation_and_ground_state": ["The learned potential PET-MAD, first guess at the structure, which DFT may not use (20 atoms): 18 s on 4 vCPUs (AMD EPYC).", "r²SCAN single point, 3 runs (20 atoms): from 16 s (32 k-points) to 41 s (3×3×3 k-mesh, spin-polarised) on 4 vCPUs (Intel Xeon), summing to 75 s.", "r²SCAN relaxation (20 atoms, 4×4×4 k-mesh, 5 steps): 80 s on 4 vCPUs (Intel Xeon).", "r²SCAN single point with band energies (20 atoms, 4×4×4 k-mesh, bands at 33 k-points): 14 s on 16 vCPUs (Intel Xeon).", "r²SCAN single point with band energies (20 atoms, 4×4×4 k-mesh, bands at 11 k-points): 29 s on 4 vCPUs (Intel Xeon).", "r²SCAN+SOC single point with band energies (20 atoms, 32 k-points, bands at 7 k-points): 73 s on 16 vCPUs (Intel Xeon).", "Together these used 37 vCPU-minutes."]}}